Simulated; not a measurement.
{"formula": "PbBrF", "space_group": "P4/nmm", "property": "the elastic constants, and the bulk, shear and Young's moduli", "method": {"name": "small strains, starting from the crystal as relaxed in BLYP", "program": "our DFT code", "run_in": "BLYP", "as_run": ["Our DFT code strained the relaxed crystal, in BLYP."], "by_quantity": ["elastic constant C₁₁, elastic constant C₁₂, elastic constant C₁₃, elastic constant C₃₃, elastic constant C₄₄, elastic constant C₆₆: BLYP; from a calculation that gave no moduli"], "in_general": "The cell is strained slightly along each independent direction, its atoms are relaxed, and the elastic constants are read from the stresses, in the ground state's own method and magnetic order. The moduli are Hill's means for a dense polycrystal at 0 K. They say how a perfect crystal gives at first, and nothing of when it yields or breaks. Our DFT code, VASP or ABINIT gives the forces and stresses, and our own scripts fit the constants to them. Outside our DFT code they also relax the atoms, and they correct VASP's stress for its cutoff."}, "notes": ["Our DFT code strained the relaxed crystal, in BLYP."], "caution": "Some of these results are doubtful; see the notes after them.", "values": {"bulk_modulus_in_GPa": null, "shear_modulus_in_GPa": null, "Young's_modulus_in_GPa": null}, "structure": {"origin_choice": 2, "cell": {"a": 4.179, "c": 14.027}, "sites": [["Pb", "2c", 0.25, 0.25, 0.1097], ["Br", "2c", 0.25, 0.25, 0.7892], ["F", "2a", 0.75, 0.25, 0]], "relaxed_in": "BLYP", "starting_structure": "a measured one from the Crystallography Open Database"}, "notes_on_the_results": {"notes": ["Elastic constants in GPa (atoms relaxed under strains of about 1%, x along a and y in the plane of a and b): C₁₁ = 33.3, C₁₂ = 9.7, C₁₃ = 0.0, C₃₃ = 0.0, C₄₄ = 0.0, C₆₆ = 10.5.", "Hill's mean would give a bulk modulus of 4.8 GPa and a shear modulus of 3.0 GPa. Those may be far off, and don't count as results, since the strain ε₃ costs too little to tell whether the crystal is mechanically stable."]}, "run_times": {"this_calculation": ["Our DFT code, BLYP relaxation in a fixed cell for the elastic constants, 5 runs (6 atoms, 72 k-points, cell with vacuum): from 6 s (1 step) to 12 s (4 steps) on 4 vCPUs (AMD EPYC), summing to 53 s."]}}